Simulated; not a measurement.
{"formula": "In12Ga6Ge", "space_group": "R-3", "property": "relaxed structure and formation energy", "method": {"name": "r²SCAN", "program": "dft", "known_error": "On alloys and other crystals with few anions or none in our tests, it missed measured formation enthalpies by 0.05 eV per atom and volumes by 1.5% on average. Its competing phases and elements may have used any of our builds. Put on one zero, their energies agreed within 0.13 meV per atom in nine of ten, but about one magnetic run in fifty ended in another state."}, "notes": ["DFT took every step of the relaxation. No distortion of lower symmetry was looked for, except any that an order of spins or orbitals brings, so the crystal may be unstable against one.", "The hull is built from a list of measured and predicted phases of these elements, in the same method. Most of those were relaxed by a learned potential and then loosely by DFT, which in a few left the potential's cell as it was.", "The states at the Fermi level are averaged over about 0.1 eV.", "A label such as In1 counts that element's sites, in the structure's order.", "Our list of phases has no other structure of this formula, so none was compared."], "caution": "Some of these results are doubtful; see the notes after them.", "values": {"formation_energy_eV_per_atom": 0.102, "energy_above_hull_meV_per_atom": 114, "cohesive_energy_eV_per_atom": 2.51, "band_gap_eV": 0.0, "states_at_fermi_level_per_eV_per_atom": 0.4, "unenhanced_sommerfeld_coefficient_mJ_per_K2_per_mol_of_atoms": 0.93, "density_g_per_cm3": 6.62, "volume_Å3_per_atom": 24.68, "magnetic_order": "none", "dimensions_of_bonding": 3, "is_polar": false, "nearest_neighbours_Å": {"Ga–Ge": 2.72, "In–Ga": 2.82}, "neighbours": {"In1": "3 Ga (1 at 2.93, 1 at 3.01 and 1 at 3.06 Å), 6 In at 3.13 to 3.45 Å and 1 Ge at 3.25 Å", "In2": "1 Ga at 2.82 Å and 8 In at 3.13 to 3.51 Å", "Ga": "1 Ge at 2.72 Å, 2 Ga at 2.77 Å and 4 In at 2.82 to 3.06 Å", "Ge": "6 Ga at 2.72 Å and 6 In at 3.25 Å"}, "lowest_mixture_of_other_formulas": [{"formula": "In", "space_group": "Cmce", "share_of_atoms": 0.632, "formation_energy_eV_per_atom": -0.019, "lies_below_the_elements_reference": true, "structure_is_by_analogy": true}, {"formula": "Ga", "share_of_atoms": 0.316}, {"formula": "Ge", "share_of_atoms": 0.053}], "energy_above_that_mixture_meV_per_atom": 114, "lower_form_from_a_second_start": {"space_group": "R-3", "cell": {"a": 10.229, "c": 15.455}, "sites": [["In", "18f", 0.0118, 0.1831, 0.8291], ["In", "18f", 0.1161, 0.9091, 0.4082], ["Ga", "18f", 0.0182, 0.5326, 0.6647], ["Ge", "3a", 0, 0, 0]]}}, "structure": {"cell": {"a": 11.233, "c": 12.875}, "sites": [["In", "18f", 0.0316, 0.1855, 0.797], ["In", "18f", 0.139, 0.9354, 0.4068], ["Ga", "18f", 0.0557, 0.5067, 0.6882], ["Ge", "3a", 0, 0, 0]], "relaxed_in": "r²SCAN", "before_relaxation": {"source": "a calculated one from the Alexandria database", "space_group": "R-3", "cell": {"a": 10.839, "c": 13.871}, "sites": [["In", "18f", 0.0301, 0.1871, 0.8121], ["In", "18f", 0.0638, 0.8504, 0.4108], ["Ga", "18f", 0.036, 0.4515, 0.6997], ["Ge", "3a", 0, 0, 0]]}}, "notes_on_the_results": {"notes": ["The crystal's relaxation moved far from the starting structure.", "Started from a learned potential's guess instead, DFT relaxes the crystal into another form, with space group R-3 and 24.57 Å³ per atom, which is 4 meV per atom lower.", "Neighbours in that form: In1 has 3 Ga (1 at 2.95 and 2 at 3.05 Å), 4 In (1 at 3.02, 1 at 3.13 and 2 at 3.14 Å) and 1 Ge at 3.21 Å. In2 has 2 Ga at 2.96 and 2.98 Å and 6 In at 3.02 to 3.38 Å. Ga has 1 Ge at 2.80 Å, 2 Ga at 2.80 Å and 5 In at 2.95 to 3.05 Å. Ge has 6 Ga at 2.80 Å and 6 In at 3.21 Å [cuboctahedron].", "The other values and the later notes are of the crystal, and not of that form.", "The formation energy is relative to tetragonal In, α-Ga and diamond Ge.", "No moments survive from a start with parallel spins."]}, "run_times": {"relaxation_and_ground_state": ["The learned potential PET-MAD, first guess at the structure, which DFT may not use (19 atoms): 13 s on 4 vCPUs (Intel Xeon).", "r²SCAN single point, 4 runs (19 atoms): from 22 s to 39 s (both of those: 81 k-points, light settings) on 4 vCPUs (Intel Xeon), summing to 2.0 min.", "r²SCAN single point, 4 runs (19 atoms): from 10 s (81 k-points, spin-polarised, light settings) to 15 s (200 k-points) on 16 vCPUs (Intel Xeon), summing to 53 s.", "r²SCAN relaxation, 4 runs (19 atoms): from 13 s (32 k-points, 8 steps) to 87 s (200 k-points, 13 steps) on 16 vCPUs (Intel Xeon), summing to 2.7 min.", "r²SCAN single point with band energies (19 atoms, 108 k-points, bands at 78 k-points): 38 s on 16 vCPUs (Intel Xeon).", "Together these used 76 vCPU-minutes."]}}